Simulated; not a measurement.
{"formula": "HfCoRh4Zn2", "space_group": "P4/mmm", "property": "magnetic moments under pressure", "method": {"name": "r²SCAN, from cells of slightly less and more volume with the shape and atoms relaxed, at 0 K", "program": "dft", "known_error": "In our tests of r²SCAN on three strongly magnetic metals, the net moment's fall with pressure was within 12% of the measured one in two of them, but three times too small in YFe₂, and in 29 crystals whose d ln m/d ln V was 1 or more, another meta-GGA found no magnetic order in half, and typically differed by a factor of two in the rest."}, "notes": ["The values leave out spin–orbit coupling.", "The remaining notes are on the crystal's structure and ground state.", "r²SCAN puts the magnetic metals Cr, Fe and Co too low in energy beside many of their compounds, so one that has been made can seem unstable, most of all where that element is among its competing phases.", "r²SCAN can give a metal moments that are too large, or that the real one lacks, and can choose the wrong order."], "structure": {"cell": {"a": 4.298, "c": 6.118}, "sites": [["Hf", "1a", 0, 0, 0], ["Co", "1d", 0.5, 0.5, 0.5], ["Rh", "4i", 0, 0.5, 0.2632], ["Zn", "1b", 0, 0, 0.5], ["Zn", "1c", 0.5, 0.5, 0]], "relaxed_in": "r²SCAN", "starting_structure": "a calculated one from the Open Quantum Materials Database"}, "values": {"log_moment_slope_with_log_volume": 0.48, "hydrostatic_bulk_modulus_GPa": 203}, "ground_state": {"method": "r²SCAN", "program": "dft", "energy_above_hull_meV_per_atom": 48, "magnetic_order": "antiferromagnetic"}, "notes_on_the_results": {"notes": ["With 2% less and more volume (steps of 0.02 in ln V), and the shape and atoms relaxed, in the same magnetic order, the pressure changes by +4.26 and −3.87 GPa, which is a bulk modulus of 203 GPa. Each 1% of volume changes a by 0.33% and c by 0.33%.", "The integral of the spin density's size, which is 0.50 μB per atom, changes by −0.96% when squeezed and by +0.98% when stretched, so d ln m/d ln V is 0.48."]}, "run_times": {"this_property": ["r²SCAN relaxation in a fixed cell, 5 runs (16 atoms, 384 k-points, spin-polarised): from 47 s (1 step) to 60 s (3 steps) on 16 vCPUs (Intel Xeon), summing to 4.4 min."]}}